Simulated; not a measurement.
{"formula": "Sn2I3Br", "space_group": "P-3m1", "property": "Bader charges", "method": {"name": "r²SCAN+rVV10, with Bader's analysis of the density", "program": "our DFT code", "known_error": "In our tests on over 100 crystals, our DFT code's and VASP's mean charges of an element differed by 0.01 e in the median, and by about 0.3 e at most, in perchlorates, where our DFT code's match a calculation with all the electrons."}, "notes": ["Sites are numbered by element in the order of the structure's list, and are given only where an element's atoms differ by 0.05 e or more.", "A Bader charge is not an oxidation state: in a salt it's usually smaller, and in an alloy it also counts how the atoms share the space.", "Our own script averages the atoms' charges, and gives any maximum of the density on a bond between two like atoms of a non-metal or metalloid to those atoms.", "The values leave out spin–orbit coupling.", "The remaining notes are on the crystal's structure and ground state.", "The gap of a halide in r²SCAN+rVV10 is typically 25 to 35% too narrow, by our tests.", "With spin–orbit coupling a gap in r²SCAN+rVV10 is usually too narrow, so it needn't be nearer the real one than the gap without."], "values": {"mean_charges_e": {"Sn": 1.02, "I": -0.47, "Br": -0.61}, "charges_of_unlike_sites_e": {"Sn1": 0.96, "Sn2": 1.03}, "mean_basin_volumes_Å3": {"Sn": 24.8, "I": 48.1, "Br": 40.0}}, "structure": {"cell": {"a": 8.846, "c": 6.951}, "sites": [["Sn", "1a", 0, 0, 0], ["Sn", "3e", 0.5, 0, 0], ["I", "6i", 0.1669, 0.8331, 0.2725], ["Br", "2d", "1/3", "2/3", 0.7702]], "relaxed_in": "r²SCAN+rVV10", "starting_structure": "a calculated one from the Alexandria database"}, "ground_state": {"method": "r²SCAN+rVV10", "program": "our DFT code", "energy_above_hull_meV_per_atom": 25, "magnetic_order": "none"}, "run_times": {"this_property": ["Our DFT code, r²SCAN+rVV10 single point with Bader charges (12 atoms, 150 k-points): 13 s on 16 vCPUs (Intel Xeon)."]}}